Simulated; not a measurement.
{"formula": "C18H16Cl4N2O2", "space_group": "P-1", "property": "spin–orbit splittings at the band edges", "method": {"name": "r²SCAN with spin–orbit coupling", "program": "dft", "known_error": "In our tests on 11 semiconductors with no atom heavier than tellurium, r²SCAN's split-off energies were typically 5% under the measured ones (in Carrier and Wei, arXiv:cond-mat/0403409), while its gaps are usually too narrow, and its spin splittings have had only one test against measurement (Sakano et al., arXiv:1205.3005)."}, "notes": ["The bands, and so the gap, were made self-consistent with spin–orbit coupling, with no atom moved.", "The crystal has an inversion, which with time reversal keeps every level twofold, so no band's spins are split.", "Coordinates of k are in the reciprocal axes of the conventional cell."], "caution": "The crystal's structure or ground state is in some doubt; see the notes after the results.", "values": {"r²SCAN_gap_without_the_coupling_eV": 1.86, "r²SCAN_gap_with_the_coupling_eV": 1.86, "valence_top_at": "zone-boundary point k = (0.5, 0.5, 0.5)", "conduction_bottom_at": "zone-boundary point k = (0, 0.5, 0)", "valence_spin_splitting_meV": 0, "valence_spin_splitting_coefficient_α_eV_Å": 0, "conduction_spin_splitting_meV": 0, "conduction_spin_splitting_coefficient_α_eV_Å": 0}, "structure": {"cell": {"a": 7.751, "b": 7.927, "c": 8.177, "alpha": 64.52, "beta": 81.97, "gamma": 73.97}, "sites": [["C", "2i", 0.0019, 0.4193, 0.2428], ["C", "2i", 0.042, 0.2371, 0.7263], ["C", "2i", 0.1145, 0.6982, 0.1861], ["C", "2i", 0.1369, 0.5206, 0.1716], ["C", "2i", 0.1501, 0.5105, 0.6743], ["C", "2i", 0.1737, 0.3386, 0.6568], ["C", "2i", 0.2995, 0.4399, 0.09], ["C", "2i", 0.3258, 0.2481, 0.0837], ["C", "2i", 0.414, 0.0839, 0.2563], ["H", "2i", 0.0171, 0.2841, 0.234], ["H", "2i", 0.198, 0.226, 0.0661], ["H", "2i", 0.292, 0.2851, 0.5893], ["H", "2i", 0.3364, 0.724, 0.07], ["H", "2i", 0.3308, 0.0822, 0.3763], ["H", "2i", 0.4088, 0.2465, 0.965], ["H", "2i", 0.4285, 0.9463, 0.2493], ["H", "2i", 0.4541, 0.9012, 0.7278], ["O", "2i", 0.2355, 0.8023, 0.1221], ["N", "2i", 0.4218, 0.5393, 0.0337], ["Cl", "2i", 0.0674, 0.028, 0.6982], ["Cl", "2i", 0.3148, 0.6386, 0.5892]], "relaxed_in": "r²SCAN+rVV10", "starting_structure": "a measured one from the Crystallography Open Database"}, "ground_state": {"method": "r²SCAN+rVV10", "program": "dft", "energy_above_hull_meV_per_atom": 294, "magnetic_order": "none"}, "notes_on_the_results": {"notes": ["Without the coupling, neither edge is a threefold level that lies clear of the other bands, so no split-off energy is given.", "The remaining notes are on the crystal's structure and ground state.", "Its volume ends 6% smaller than in the measured structure from which it began. The calculation leaves out thermal and zero-point expansion.", "In our tests on crystals of molecules, so narrow a gap in r²SCAN+rVV10 was typically 25 to 40% narrower than HSE06's, which may itself be too narrow."]}, "run_times": {"this_property": ["r²SCAN single point, 2 runs (42 atoms): 6 s (3×3×3 k-mesh) and 20 s (120 k-points) on 16 vCPUs (AMD EPYC).", "r²SCAN single point with band energies, 3 runs (42 atoms, 3×3×3 k-mesh): from 9 s (bands at 45 k-points) to 17 s (bands at 120 k-points) on 16 vCPUs (AMD EPYC), summing to 37 s.", "r²SCAN+SOC single point with band energies (42 atoms, 3×3×3 k-mesh, with a search for the band edges over many further k-points): 24 s on 16 vCPUs (Intel Xeon).", "Together these used 23 vCPU-minutes."]}}